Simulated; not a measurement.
{"material": "amorphous Si₀.₉Ho₀.₁O₁.₉₅ on Si", "family": "amorphous insulators on silicon, germanium and other cubic channels", "design": {"channel": "Si", "host": "Si", "guest": "Ho", "share": 0.1, "nitrogen": 0}, "what": "one periodic stack of amorphous Si₀.₉Ho₀.₁O₁.₉₅ and Si(001), with two interfaces", "formula": "Ho4O98Si126", "method": "A stack is periodic, with two abrupt interfaces on Si(001), and has no native oxide, interlayer, hydrogen or fixed charge. The insulator has just enough extra anions to take the electrons of the faces' cut bonds. The insulator was melted and quenched between the faces by the learned potential PET-MAD, with every mass set to 25 u, under restraints that keep the channel whole, its back bonds free of anions, the anions apart and the film unpolarised. Then r²SCAN relaxed it for up to about eight steps at one k-point, with the channel's inner planes held, and lined up the two sides by the potentials at their atoms. The insulator's edges are medians over 6 cells of the glass alone, which PET-MAD quenched and r²SCAN relaxed. They are from PBE0 with 1/ε∞ of exact exchange, in one snapshot of PET-MAD's zero-point and 300 K vibrations. The channel's edges are HSE06's at r²SCAN's lattice, with the valence edge raised as spin–orbit coupling raises r²SCAN's. The code is our DFT code, but for the channel's lattice and spin–orbit shift and the glass's ε∞, which are VASP's.", "check_against_measurements": {"summary": "This method failed its check, against internal photoemission from one group on 12 channels and photoemission from seven groups on silicon. Between channels, a change in the insulator's conduction edge over the channel's valence edge was 0.68 eV off (root mean square), where 0.5 was allowed and predicting no change gives 0.70. A change of insulator was 0.69 eV off for electrons, against 0.64, and 0.87 for holes, against 0.92. Without silica, both were about twice as far off as predicting no change. Against internal photoemission, the conduction edges of insulators other than silica lay 0.5 eV too low on silicon, on average, and 0.5 eV too high on germanium. Barriers for holes were 0.7 eV too high on average, and Al₂O₃'s and HfO₂'s on silicon 0.9 to 2.3 eV too high. Nine of the alloy channels weren't compared, SiGe among them. The channel's gap, which the barrier for electrons subtracts, is unchecked, as are the density, the permittivity and the bonds.", "properties": {}}, "known_limit": "Where our DFT code holds a lanthanide's 4f shell in the core, it uses pslibrary's PAW files with an added f projector. That projector was set by agreement with VASP, so a repeat in VASP isn't wholly independent.", "caveats": ["The potential feels no long-range field, and it sets where the ions near the interface end up, and so the interface's dipole. Melting eight pairs again in r²SCAN moved their mean barriers by up to 0.7 eV, and the standard errors leave that out.", "A stack has a gap if r²SCAN gives it over 0.3 eV at its one k-point. The others are averaged in, and the mean is unsound if they are the majority.", "The learned potential treated Ho as Y. DFT has Ho with its 4f shell in the core, so the edges leave out any 4f levels.", "By our own rule, a cell is partly crystallised if its cations' strongest Bragg peak is over half a perfect crystal's. Glassy ones have 0.15 to 0.4 of it, and some lie between.", "The hybrid's gaps of these glasses can miss those of real films by about 2 eV either way. Silica's is 9.9 eV against a measured 8.9 (Afanas'ev and Stesmans, 2000)."], "against_photoemission": "This very pair wasn't compared. In the check's SiO₂ on Si, the insulator's conduction edge over the channel's valence edge is 0.11 eV below the median of 3 series of measurements (whose values span 0.2 eV), and the barrier for holes is 1.13 eV above the median of 5 series of measurements (whose values span 0.5 eV). This design may miss by another amount.", "this_stack": {"electron_barrier_ev": 1.951, "hole_barrier_ev": 5.63, "r2scan_gap_at_one_k_point_ev": 0.28}, "mean_of_all_stacks": {"electron_barrier_ev": 2.979, "hole_barrier_ev": 4.605, "percent_with_a_gap": 50.0}, "partly_crystallised": false, "strongest_bragg_peak_of_the_cations": 0.269, "mean_atom_of_the_channel_faces": {"bonds_to_insulator_anions": 2.0, "bonds_to_insulator_cations": 0.0, "bonds_along_the_face": 0.0, "share_with_under_four_bonds": 0.188}, "largest_force_left_ev_angstrom": 0.084, "quench_ps": 13.8, "structure_from_learned_potential": {"lattice_angstrom": [[10.88, 0.0, 0.0], [0.0, 10.88, 0.0], [0.0, 0.0, 31.386]], "sites_fractional": [["Si", 0.0167, 0.0223, 0.4349], ["Si", 0.2323, 0.2256, 0.4376], ["Si", 0.9847, 0.508, 0.4405], ["Si", 0.2025, 0.7235, 0.4371], ["Si", 0.4961, 0.0006, 0.4377], ["Si", 0.7758, 0.3021, 0.4118], ["Si", 0.5091, 0.5772, 0.4556], ["Si", 0.7299, 0.7264, 0.4266], ["Si", 0.1217, 0.3785, 0.3978], ["Si", 0.3746, 0.1249, 0.3919], ["Si", 0.1184, 0.8756, 0.3913], ["Si", 0.3711, 0.6315, 0.398], ["Si", 0.5995, 0.3939, 0.3898], ["Si", 0.8741, 0.1234, 0.3894], ["Si", 0.6107, 0.8705, 0.3904], ["Si", 0.8789, 0.6228, 0.388], ["Si", 0.0048, 0.2532, 0.3483], ["Si", 0.2502, 0.9982, 0.3481], ["Si", 0.9993, 0.7517, 0.3461], ["Si", 0.2517, 0.4971, 0.3517], ["Si", 0.4997, 0.2488, 0.347], ["Si", 0.7449, 0.9961, 0.3481], ["Si", 0.4908, 0.7459, 0.3475], ["Si", 0.7481, 0.4975, 0.3465], ["Si", 0.125, 0.125, 0.3033], ["Si", 0.375, 0.375, 0.3033], ["Si", 0.125, 0.625, 0.3033], ["Si", 0.375, 0.875, 0.3033], ["Si", 0.625, 0.125, 0.3033], ["Si", 0.875, 0.375, 0.3033], ["Si", 0.625, 0.625, 0.3033], ["Si", 0.875, 0.875, 0.3033], ["Si", 0.0, 0.0, 0.26], ["Si", 0.25, 0.25, 0.26], ["Si", 0.0, 0.5, 0.26], ["Si", 0.25, 0.75, 0.26], ["Si", 0.5, 0.0, 0.26], ["Si", 0.75, 0.25, 0.26], ["Si", 0.5, 0.5, 0.26], ["Si", 0.75, 0.75, 0.26], ["Si", 0.125, 0.375, 0.2167], ["Si", 0.375, 0.125, 0.2167], ["Si", 0.125, 0.875, 0.2167], ["Si", 0.375, 0.625, 0.2167], ["Si", 0.625, 0.375, 0.2167], ["Si", 0.875, 0.125, 0.2167], ["Si", 0.625, 0.875, 0.2167], ["Si", 0.875, 0.625, 0.2167], ["Si", 0.0, 0.25, 0.1733], ["Si", 0.25, 0.0, 0.1733], ["Si", 0.0, 0.75, 0.1733], ["Si", 0.25, 0.5, 0.1733], ["Si", 0.5, 0.25, 0.1733], ["Si", 0.75, 0.0, 0.1733], ["Si", 0.5, 0.75, 0.1733], ["Si", 0.75, 0.5, 0.1733], ["Si", 0.125, 0.125, 0.13], ["Si", 0.375, 0.375, 0.13], ["Si", 0.125, 0.625, 0.13], ["Si", 0.375, 0.875, 0.13], ["Si", 0.625, 0.125, 0.13], ["Si", 0.875, 0.375, 0.13], ["Si", 0.625, 0.625, 0.13], ["Si", 0.875, 0.875, 0.13], ["Si", 0.9924, 0.0077, 0.0879], ["Si", 0.2475, 0.2491, 0.0871], ["Si", 0.0064, 0.4996, 0.0836], ["Si", 0.2509, 0.7456, 0.0845], ["Si", 0.5013, 0.9958, 0.0894], ["Si", 0.7459, 0.2536, 0.0884], ["Si", 0.494, 0.5049, 0.086], ["Si", 0.7551, 0.7501, 0.0856], ["Si", 0.1266, 0.3618, 0.0384], ["Si", 0.3744, 0.1176, 0.0491], ["Si", 0.1351, 0.8992, 0.0483], ["Si", 0.3584, 0.6064, 0.0359], ["Si", 0.6264, 0.3834, 0.0458], ["Si", 0.8615, 0.1262, 0.044], ["Si", 0.6247, 0.8789, 0.0445], ["Si", 0.8729, 0.6223, 0.0393], ["Si", 0.955, 0.2771, 0.003], ["Si", 0.2463, 0.0242, 0.9994], ["Si", 0.0276, 0.7511, 0.0157], ["Si", 0.2813, 0.4271, 0.9885], ["Si", 0.5011, 0.2451, 0.011], ["Si", 0.7074, 0.0358, 0.9998], ["Si", 0.5336, 0.7077, 0.014], ["Si", 0.7413, 0.4934, 0.9944], ["O", 0.2243, 0.4537, 0.9412], ["O", 0.1097, 0.729, 0.973], ["O", 0.0785, 0.3187, 0.6271], ["O", 0.3031, 0.3878, 0.8651], ["O", 0.6573, 0.9598, 0.614], ["O", 0.2451, 0.9027, 0.6403], ["O", 0.7188, 0.4074, 0.7806], ["Si", 0.8715, 0.8575, 0.5021], ["O", 0.5435, 0.7257, 0.6616], ["O", 0.7145, 0.1979, 0.6303], ["O", 0.5754, 0.5971, 0.7955], ["O", 0.6379, 0.0453, 0.8821], ["Ho", 0.4015, 0.7559, 0.6098], ["O", 0.474, 0.3859, 0.8018], ["O", 0.2378, 0.8001, 0.7387], ["O", 0.7887, 0.1602, 0.5113], ["Si", 0.2018, 0.6783, 0.773], ["O", 0.9382, 0.5207, 0.4914], ["O", 0.8397, 0.3234, 0.8913], ["O", 0.1439, 0.0562, 0.844], ["O", 0.1041, 0.6162, 0.447], ["Si", 0.86, 0.9157, 0.7007], ["Si", 0.1127, 0.0904, 0.5485], ["Si", 0.7488, 0.3227, 0.6064], ["O", 0.7988, 0.4252, 0.639], ["O", 0.187, 0.1336, 0.6704], ["Si", 0.8651, 0.3781, 0.7782], ["O", 0.7719, 0.8012, 0.4695], ["Si", 0.8295, 0.5574, 0.6586], ["O", 0.4221, 0.4235, 0.6363], ["Si", 0.0536, 0.4914, 0.711], ["O", 0.6205, 0.3694, 0.5859], ["O", 0.7846, 0.6831, 0.6341], ["O", 0.3086, 0.2619, 0.4829], ["O", 0.6171, 0.0736, 0.4584], ["O", 0.5947, 0.79, 0.5644], ["O", 0.4364, 0.0957, 0.9229], ["Si", 0.8815, 0.7778, 0.8718], ["Si", 0.0935, 0.2491, 0.6709], ["Si", 0.6846, 0.7168, 0.6747], ["O", 0.941, 0.4454, 0.7396], ["Ho", 0.1402, 0.7574, 0.6723], ["Si", 0.8981, 0.605, 0.531], ["Si", 0.6042, 0.654, 0.5422], ["O", 0.2721, 0.2346, 0.8026], ["O", 0.3023, 0.0004, 0.7864], ["O", 0.0932, 0.1153, 0.7647], ["O", 0.4667, 0.2015, 0.8508], ["Ho", 0.1297, 0.4831, 0.5947], ["O", 0.8815, 0.2312, 0.7745], ["Si", 0.4267, 0.3305, 0.5039], ["Si", 0.9562, 0.2406, 0.9057], ["O", 0.977, 0.8322, 0.6924], ["Si", 0.6705, 0.9277, 0.9122], ["O", 0.8616, 0.3937, 0.9995], ["O", 0.2231, 0.775, 0.8165], ["O", 0.234, 0.6328, 0.6251], ["O", 0.7478, 0.9742, 0.9541], ["O", 0.7159, 0.4715, 0.9425], ["Si", 0.7038, 0.0609, 0.6481], ["Si", 0.0008, 0.5567, 0.8335], ["Ho", 0.3704, 0.3987, 0.7004], ["O", 0.3927, 0.3791, 0.5532], ["O", 0.2119, 0.7206, 0.8992], ["O", 0.9676, 0.5563, 0.573], ["O", 0.3475, 0.9031, 0.8799], ["O", 0.4175, 0.6873, 0.85], ["Si", 0.0367, 0.9971, 0.8727], ["O", 0.6513, 0.603, 0.4409], ["Si", 0.9092, 0.1843, 0.5424], ["O", 0.4019, 0.084, 0.6408], ["O", 0.5178, 0.6589, 0.5006], ["O", 0.8894, 0.6536, 0.8436], ["Si", 0.3009, 0.8988, 0.5093], ["O", 0.2427, 0.7843, 0.4827], ["Si", 0.3771, 0.3037, 0.8305], ["O", 0.5506, 0.2495, 0.509], ["O", 0.793, 0.9114, 0.5419], ["Si", 0.2017, 0.1018, 0.7993], ["Si", 0.179, 0.4157, 0.8929], ["Si", 0.7057, 0.3806, 0.9022], ["O", 0.1877, 0.9983, 0.5178], ["O", 0.0895, 0.2974, 0.8934], ["O", 0.1522, 0.5986, 0.7236], ["O", 0.7361, 0.5867, 0.699], ["O", 0.1512, 0.3731, 0.7011], ["O", 0.7351, 0.8322, 0.7035], ["Si", 0.2982, 0.7729, 0.8609], ["Si", 0.9575, 0.1359, 0.7445], ["O", 0.6022, 0.1422, 0.9912], ["Si", 0.4495, 0.6743, 0.7992], ["O", 0.7445, 0.6064, 0.5378], ["O", 0.5927, 0.036, 0.5407], ["O", 0.3206, 0.9287, 0.9662], ["O", 0.9336, 0.4303, 0.82], ["Si", 0.5404, 0.1558, 0.892], ["O", 0.2045, 0.1057, 0.5891], ["O", 0.3348, 0.5998, 0.7753], ["O", 0.053, 0.2208, 0.5271], ["O", 0.1655, 0.1342, 0.9848], ["O", 0.948, 0.7449, 0.5222], ["O", 0.8738, 0.3801, 0.4376], ["O", 0.8369, 0.015, 0.6629], ["O", 0.6484, 0.4478, 0.86], ["O", 0.0816, 0.6114, 0.795], ["O", 0.0929, 0.5238, 0.8727], ["Si", 0.662, 0.9241, 0.5643], ["O", 0.976, 0.2063, 0.6988], ["O", 0.0969, 0.9287, 0.9147], ["O", 0.4257, 0.2228, 0.71], ["O", 0.9548, 0.9603, 0.4783], ["O", 0.6059, 0.0692, 0.6869], ["O", 0.3519, 0.8538, 0.5543], ["O", 0.4037, 0.9711, 0.7142], ["O", 0.8572, 0.2925, 0.573], ["Si", 0.257, 0.0504, 0.6332], ["O", 0.6336, 0.6212, 0.9929], ["Si", 0.4064, 0.9495, 0.9245], ["O", 0.9551, 0.8908, 0.8492], ["Si", 0.0975, 0.7808, 0.9244], ["Si", 0.4594, 0.0903, 0.6891], ["O", 0.4633, 0.4472, 0.4756], ["O", 0.4554, 0.8094, 0.7765], ["O", 0.5381, 0.876, 0.9306], ["Si", 0.3508, 0.8966, 0.7542], ["Si", 0.4876, 0.4334, 0.5901], ["O", 0.7454, 0.823, 0.8863], ["O", 0.9579, 0.7385, 0.9143], ["O", 0.9837, 0.5527, 0.6689], ["O", 0.8848, 0.0067, 0.742], ["O", 0.9432, 0.1057, 0.8849], ["O", 0.123, 0.1236, 0.4478], ["O", 0.4067, 0.9574, 0.4774], ["O", 0.5164, 0.5801, 0.5784], ["Si", 0.6073, 0.4569, 0.8104], ["O", 0.9698, 0.059, 0.5651], ["Si", 0.6408, 0.132, 0.5049], ["O", 0.4022, 0.3369, 0.9843], ["O", 0.9527, 0.2201, 0.9558], ["O", 0.6102, 0.2701, 0.914]]}, "structure_after_r2scan": {"lattice_angstrom": [[10.88, 0.0, 0.0], [0.0, 10.88, 0.0], [0.0, 0.0, 31.386]], "sites_fractional": [["Si", 0.0187, 0.0281, 0.4321], ["Si", 0.2347, 0.231, 0.4347], ["Si", 0.9836, 0.5114, 0.4381], ["Si", 0.2009, 0.7268, 0.4349], ["Si", 0.4944, 0.0039, 0.4356], ["Si", 0.7756, 0.3047, 0.4115], ["Si", 0.5086, 0.5867, 0.4534], ["Si", 0.7287, 0.7317, 0.424], ["Si", 0.1215, 0.3816, 0.3967], ["Si", 0.3763, 0.1291, 0.3904], ["Si", 0.1174, 0.8786, 0.3901], ["Si", 0.3688, 0.6363, 0.3973], ["Si", 0.6001, 0.3952, 0.3884], ["Si", 0.8723, 0.1266, 0.389], ["Si", 0.6075, 0.8734, 0.3889], ["Si", 0.8767, 0.6264, 0.3866], ["Si", 0.0053, 0.2542, 0.3476], ["Si", 0.2515, 0.9994, 0.3475], ["Si", 0.9998, 0.7526, 0.3452], ["Si", 0.2526, 0.4987, 0.351], ["Si", 0.5023, 0.2498, 0.3458], ["Si", 0.7454, 0.9973, 0.3475], ["Si", 0.4902, 0.7456, 0.3466], ["Si", 0.7482, 0.4986, 0.3456], ["Si", 0.125, 0.125, 0.3033], ["Si", 0.375, 0.375, 0.3033], ["Si", 0.125, 0.625, 0.3033], ["Si", 0.375, 0.875, 0.3033], ["Si", 0.625, 0.125, 0.3033], ["Si", 0.875, 0.375, 0.3033], ["Si", 0.625, 0.625, 0.3033], ["Si", 0.875, 0.875, 0.3033], ["Si", 0.0, 0.0, 0.26], ["Si", 0.25, 0.25, 0.26], ["Si", 0.0, 0.5, 0.26], ["Si", 0.25, 0.75, 0.26], ["Si", 0.5, 0.0, 0.26], ["Si", 0.75, 0.25, 0.26], ["Si", 0.5, 0.5, 0.26], ["Si", 0.75, 0.75, 0.26], ["Si", 0.125, 0.375, 0.2167], ["Si", 0.375, 0.125, 0.2167], ["Si", 0.125, 0.875, 0.2167], ["Si", 0.375, 0.625, 0.2167], ["Si", 0.625, 0.375, 0.2167], ["Si", 0.875, 0.125, 0.2167], ["Si", 0.625, 0.875, 0.2167], ["Si", 0.875, 0.625, 0.2167], ["Si", 0.0, 0.25, 0.1733], ["Si", 0.25, 0.0, 0.1733], ["Si", 0.0, 0.75, 0.1733], ["Si", 0.25, 0.5, 0.1733], ["Si", 0.5, 0.25, 0.1733], ["Si", 0.75, 0.0, 0.1733], ["Si", 0.5, 0.75, 0.1733], ["Si", 0.75, 0.5, 0.1733], ["Si", 0.125, 0.125, 0.13], ["Si", 0.375, 0.375, 0.13], ["Si", 0.125, 0.625, 0.13], ["Si", 0.375, 0.875, 0.13], ["Si", 0.625, 0.125, 0.13], ["Si", 0.875, 0.375, 0.13], ["Si", 0.625, 0.625, 0.13], ["Si", 0.875, 0.875, 0.13], ["Si", 0.9951, 0.0054, 0.0874], ["Si", 0.2491, 0.2473, 0.0866], ["Si", 0.0094, 0.4977, 0.0831], ["Si", 0.2518, 0.7444, 0.0839], ["Si", 0.5024, 0.9955, 0.0891], ["Si", 0.7477, 0.2521, 0.0877], ["Si", 0.4979, 0.5014, 0.0857], ["Si", 0.7565, 0.7502, 0.0852], ["Si", 0.1294, 0.3596, 0.0369], ["Si", 0.3794, 0.1192, 0.048], ["Si", 0.1394, 0.901, 0.0462], ["Si", 0.3626, 0.6038, 0.0355], ["Si", 0.6312, 0.3834, 0.0444], ["Si", 0.8649, 0.1255, 0.0431], ["Si", 0.6263, 0.8797, 0.0435], ["Si", 0.8764, 0.6231, 0.0386], ["Si", 0.9576, 0.2759, 0.0014], ["Si", 0.2554, 0.026, 0.9973], ["Si", 0.0355, 0.7486, 0.0147], ["Si", 0.288, 0.4263, 0.9887], ["Si", 0.5064, 0.2454, 0.0096], ["Si", 0.7105, 0.0362, 0.9992], ["Si", 0.5382, 0.7051, 0.0139], ["Si", 0.7475, 0.4956, 0.9933], ["O", 0.233, 0.4568, 0.9406], ["O", 0.1178, 0.7294, 0.9715], ["O", 0.0783, 0.3287, 0.6242], ["O", 0.3147, 0.3877, 0.865], ["O", 0.6672, 0.9674, 0.612], ["O", 0.2531, 0.9155, 0.6374], ["O", 0.7289, 0.4157, 0.7782], ["Si", 0.8724, 0.8651, 0.4987], ["O", 0.5518, 0.7368, 0.6577], ["O", 0.7298, 0.2045, 0.6223], ["O", 0.5853, 0.6023, 0.793], ["O", 0.651, 0.0487, 0.8804], ["Ho", 0.4042, 0.7662, 0.6073], ["O", 0.4853, 0.3915, 0.8016], ["O", 0.2505, 0.8089, 0.7359], ["O", 0.789, 0.1661, 0.5088], ["Si", 0.2128, 0.6859, 0.7709], ["O", 0.9359, 0.5265, 0.4893], ["O", 0.8509, 0.3278, 0.8897], ["O", 0.1561, 0.0571, 0.8415], ["O", 0.1031, 0.6189, 0.4453], ["Si", 0.8689, 0.9267, 0.6978], ["Si", 0.1126, 0.0971, 0.5456], ["Si", 0.7565, 0.3354, 0.6013], ["O", 0.8068, 0.4343, 0.6355], ["O", 0.196, 0.1473, 0.6664], ["Si", 0.875, 0.3868, 0.7758], ["O", 0.7733, 0.8106, 0.4658], ["Si", 0.8362, 0.5676, 0.6546], ["O", 0.4263, 0.4347, 0.6342], ["Si", 0.0603, 0.5031, 0.7082], ["O", 0.6254, 0.3834, 0.5837], ["O", 0.7923, 0.6944, 0.6306], ["O", 0.31, 0.2718, 0.4801], ["O", 0.6166, 0.0737, 0.4569], ["O", 0.5941, 0.8003, 0.5627], ["O", 0.4468, 0.0978, 0.9203], ["Si", 0.8936, 0.782, 0.8699], ["Si", 0.0993, 0.2597, 0.6678], ["Si", 0.6928, 0.7285, 0.6712], ["O", 0.9471, 0.4544, 0.7358], ["Ho", 0.1531, 0.7746, 0.6717], ["Si", 0.8954, 0.6136, 0.5279], ["Si", 0.6017, 0.6659, 0.539], ["O", 0.2844, 0.2402, 0.801], ["O", 0.3138, 0.0088, 0.7824], ["O", 0.105, 0.1244, 0.7627], ["O", 0.4795, 0.201, 0.8481], ["Ho", 0.1183, 0.5046, 0.5977], ["O", 0.891, 0.2402, 0.7715], ["Si", 0.4286, 0.338, 0.5017], ["Si", 0.9658, 0.2428, 0.9048], ["O", 0.9845, 0.8426, 0.6879], ["Si", 0.681, 0.9303, 0.9109], ["O", 0.868, 0.3937, 0.9949], ["O", 0.234, 0.7819, 0.8137], ["O", 0.2366, 0.6491, 0.624], ["O", 0.7554, 0.9756, 0.9532], ["O", 0.7229, 0.4773, 0.9406], ["Si", 0.7139, 0.0732, 0.6442], ["Si", 0.015, 0.5614, 0.8319], ["Ho", 0.3744, 0.4079, 0.6975], ["O", 0.3978, 0.3833, 0.5515], ["O", 0.2207, 0.7249, 0.8967], ["O", 0.9608, 0.5691, 0.5714], ["O", 0.3576, 0.9077, 0.8775], ["O", 0.425, 0.6918, 0.8466], ["Si", 0.0484, 0.0006, 0.8711], ["O", 0.6524, 0.6084, 0.4398], ["Si", 0.9108, 0.1943, 0.5386], ["O", 0.4096, 0.0939, 0.6371], ["O", 0.5163, 0.6751, 0.4973], ["O", 0.9034, 0.659, 0.8407], ["Si", 0.2987, 0.9014, 0.5069], ["O", 0.2408, 0.7862, 0.481], ["Si", 0.3896, 0.3064, 0.8301], ["O", 0.5519, 0.2555, 0.5053], ["O", 0.7942, 0.9182, 0.5387], ["Si", 0.2133, 0.1079, 0.7976], ["Si", 0.1902, 0.4176, 0.8928], ["Si", 0.7171, 0.3856, 0.9009], ["O", 0.1853, 0.0006, 0.516], ["O", 0.0982, 0.3014, 0.8923], ["O", 0.1577, 0.6112, 0.7206], ["O", 0.7435, 0.5972, 0.695], ["O", 0.1591, 0.3859, 0.6969], ["O", 0.7436, 0.8435, 0.6999], ["Si", 0.3073, 0.7783, 0.859], ["Si", 0.969, 0.1441, 0.7429], ["O", 0.6066, 0.143, 0.9881], ["Si", 0.4597, 0.6799, 0.7963], ["O", 0.7415, 0.6174, 0.5346], ["O", 0.5941, 0.0444, 0.5395], ["O", 0.331, 0.9288, 0.9642], ["O", 0.9482, 0.4363, 0.8167], ["Si", 0.5522, 0.1578, 0.8903], ["O", 0.2085, 0.115, 0.5853], ["O", 0.3459, 0.6071, 0.7708], ["O", 0.0539, 0.2235, 0.5215], ["O", 0.1811, 0.1344, 0.9776], ["O", 0.9483, 0.7517, 0.5184], ["O", 0.8772, 0.3829, 0.4358], ["O", 0.8454, 0.0281, 0.6607], ["O", 0.664, 0.4549, 0.858], ["O", 0.0955, 0.6146, 0.7926], ["O", 0.1084, 0.5259, 0.8701], ["Si", 0.6654, 0.9324, 0.5622], ["O", 0.9866, 0.214, 0.6969], ["O", 0.1065, 0.9314, 0.9129], ["O", 0.4293, 0.2325, 0.7062], ["O", 0.9569, 0.969, 0.4762], ["O", 0.6147, 0.0896, 0.6822], ["O", 0.3505, 0.8573, 0.552], ["O", 0.4186, 0.9784, 0.7107], ["O", 0.8619, 0.3116, 0.5661], ["Si", 0.2644, 0.0628, 0.6294], ["O", 0.6386, 0.6231, 0.991], ["Si", 0.4164, 0.952, 0.9229], ["O", 0.9679, 0.8941, 0.8469], ["Si", 0.1079, 0.7838, 0.9236], ["Si", 0.4673, 0.101, 0.6855], ["O", 0.4673, 0.458, 0.4756], ["O", 0.4674, 0.8146, 0.7729], ["O", 0.5477, 0.8774, 0.9269], ["Si", 0.3648, 0.9047, 0.7512], ["Si", 0.4899, 0.4429, 0.5874], ["O", 0.7576, 0.8279, 0.884], ["O", 0.9695, 0.7404, 0.9118], ["O", 0.9921, 0.5603, 0.6645], ["O", 0.8966, 0.0149, 0.7393], ["O", 0.9551, 0.1109, 0.8812], ["O", 0.1283, 0.1258, 0.4449], ["O", 0.4037, 0.9613, 0.4752], ["O", 0.5134, 0.5901, 0.5749], ["Si", 0.6183, 0.4634, 0.8093], ["O", 0.9698, 0.0722, 0.5642], ["Si", 0.641, 0.1374, 0.5025], ["O", 0.4077, 0.3349, 0.9817], ["O", 0.9593, 0.2148, 0.9543], ["O", 0.6199, 0.2753, 0.9106]]}, "definitions": "The barrier for holes is the channel's valence edge less the insulator's, and that for electrons is the insulator's conduction edge less the channel's. By our own rule, the glass's valence edge passes over one filled level for every 20 anions, which in oxides usually puts it 0.2 to 0.7 eV under the highest, and with nitrogen can put it further. Its conduction edge passes over up to as many empty levels that are spread over fewer than ten atoms.", "run_times": ["r²SCAN and HSE06 on the channel's crystal in our DFT code (8 atoms): 26 s on 16 vCPUs (Intel Xeon).", "melt, quench and vibrations of the glass with PET-MAD, 6 runs (115 atoms): 1,109 to 2,383 s each on 4 vCPUs (AMD EPYC, Intel Xeon).", "r²SCAN relaxation of the glass in our DFT code, 6 runs (115 atoms): 134 to 605 s each on 16 vCPUs (AMD EPYC, Intel Xeon).", "levels of the glass in our DFT code, once with HSE06 and twice with dielectric-dependent PBE0, 6 runs (115 atoms): 195 to 886 s each on 16 vCPUs (AMD EPYC, Intel Xeon).", "melt and quench of the insulator on the channel with PET-MAD, 10 runs (228 atoms): 553 to 1,497 s each on 16 vCPUs (AMD EPYC, Intel Xeon).", "r²SCAN relaxation of the stack in our DFT code, 10 runs (228 atoms): 93 to 312 s each on 16 vCPUs (AMD EPYC, Intel Xeon)."]}